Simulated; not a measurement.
{"formula": "Ni2Cu6Au", "space_group": "R-3m", "property": "plasma frequency and Fermi velocity", "method": {"name": "r²SCAN", "program": "The DFT code and BoltzTraP2 26.3.1", "known_error": "In our tests on 28 metals, its plasma frequencies missed the measured ones by 13% in the median and were mostly too high, most of all in the magnets Fe and FeSn, at 1.7 and 2.6 times the measured."}, "notes": ["BoltzTraP2 interpolated the bands from 568 irreducible k-points. The sums over the Fermi surface are at 300 K, without spin–orbit coupling. The plasma frequency is Drude's, unscreened. All electrons are taken to have one mean free path λ, which isn't calculated. Correlations that make electrons heavier are left out."], "values": {"plasma_frequency_eV": 5.54, "rms_fermi_velocity_1e5_m_per_s": 5.84, "resistivity_times_mean_free_path_1e-16_ohm_m2": 9.83, "lowest_plasma_frequency_eV": 4.98, "highest_plasma_frequency_eV": 6.52, "resistivity_times_mean_free_path_along_best_axis_1e-16_ohm_m2": 7.0, "resistivity_times_mean_free_path_along_worst_axis_1e-16_ohm_m2": 12.3}, "structure": {"cell": {"a": 7.105, "c": 7.438}, "sites": [["Ni", "6c", 0, 0, 0.1575], ["Cu", "18f", 0.3298, 0, 0], ["Au", "3b", 0, 0, 0.5]], "relaxed_in": "r²SCAN", "starting_structure": "a calculated one from the Alexandria database"}, "ground_state": {"method": "r²SCAN", "program": "dft", "energy_above_hull_meV_per_atom": 120, "magnetic_order": "none"}, "notes_on_the_results": {"notes": ["The plasma frequency is 4.98 eV in the ab plane and 6.52 along c, with a root mean square of 5.54. On their own k-mesh, these sums have 0.41 states per eV and atom at the Fermi level.", "The resistivity times λ is 12.3 × 10⁻¹⁶ Ω m² in the ab plane and 7.00 along c, with a harmonic mean of 9.83."]}, "run_times": {"this_property": ["r²SCAN single point with band energies (9 atoms, 432 k-points, bands at 88 k-points): 30 s on 4 vCPUs (Intel Xeon).", "r²SCAN single point with band energies, 4 runs (9 atoms, 432 k-points): from 9 s to 31 s (both of those: bands at 320 k-points) on 16 vCPUs, summing to 74 s.", "BoltzTraP2, band interpolation and Boltzmann transport, 3 runs (9 atoms, 6 bands): from 10 s (568 irreducible k-points) to 14 s (226 irreducible k-points) on 4 vCPUs (AMD EPYC), summing to 38 s.", "Together these used 24 vCPU-minutes."]}}